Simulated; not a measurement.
{"formula": "CrCo4Ni", "space_group": "P4/mmm", "property": "magnetocrystalline anisotropy and orbital moments", "method": {"name": "r²SCAN with spin–orbit coupling, in the projected form, by second variation, summed by tetrahedra", "program": "dft", "known_error": "On 20 ferromagnetic metals in our tests, given their measured structures and orders, it had the measured easy direction for 16 and the anisotropy constant within a factor of two for 10, but another order can reverse its sign. r²SCAN has no unique form for spins that can tilt. On 60 random magnets with small cells, in the DFT code but with smearing, older PAW data and coarser k-meshes, the spin–orbit part in its multicollinear form, which we trust less, differed from the projected form's by a median of 21%, and had the other sign for 6. In the projected form, second variation came within 10% of self-consistent runs for 56 of the 58 of those that had both."}, "notes": ["The anisotropy field is 2K/M, the magnetic hardness is √(K/μ₀M²), and the bound on the energy product is for a coercivity as large as that field.", "The anisotropy is for 0 K, and includes the dipolar energy. We haven't tested the orbital moments against measurements.", "An element's sites are numbered as they come in the structure.", "The remaining notes are on the crystal's structure and ground state.", "r²SCAN puts the magnetic metals Cr, Fe and Co too low in energy beside many of their compounds, so one that has been made can seem unstable, most of all where that element is among its competing phases.", "r²SCAN can give a metal moments that are too large, or that the real one lacks, and can choose the wrong order."], "caution": "Some of these results are doubtful; see the notes after them.", "structure": {"cell": {"a": 2.462, "c": 10.683}, "sites": [["Cr", "1a", 0, 0, 0], ["Co", "2g", 0, 0, 0.3342], ["Co", "2h", 0.5, 0.5, 0.173], ["Ni", "1d", 0.5, 0.5, 0.5]], "relaxed_in": "r²SCAN", "starting_structure": "a calculated one from the Alexandria database"}, "values": {"anisotropy_constant_MJ_per_m3": 0.15, "anisotropy_energy_meV_per_magnetic_atom": 0.012, "easy_axis": "c", "direction_is_clear_of_the_k_point_error": true, "anisotropy_field_T": 0.29, "magnetic_hardness_parameter": 0.33, "bound_on_the_energy_product_kJ_per_m3": 241, "spin_magnetisation_T": 1.33, "orbital_moments_μB": {"spins along c": {"Cr": -0.001, "Co1": 0.079, "Co2": 0.07, "Ni": 0.042}, "spins along a": {"Cr": -0.006, "Co1": 0.075, "Co2": 0.064, "Ni": 0.047}}}, "ground_state": {"method": "r²SCAN", "program": "dft", "energy_above_hull_meV_per_atom": 148, "magnetic_order": "ferromagnetic", "kind_of_order_is_decided_in_this_method": false}, "notes_on_the_results": {"notes": ["Spin–orbit coupling is added to the collinear state by second variation. In r²SCAN the spin moments within atomic spheres are Cr −0.17, Co1 1.97, Co2 1.68, Ni 0.77 μB. The magnetic atoms are taken to be those of Co1, Co2 and Ni.", "The easy axis is c. Spins at right angles to it, along a, cost 0.0125 meV per magnetic atom more, so K = 0.154 MJ/m³, to within about 0.043 from the k-points and how they are summed.", "In meV per magnetic atom, the energy along a less that along c is made of +0.0231 from spin–orbit coupling in second variation with smearing, +0.0059 from removing the smearing and −0.0165 from the dipolar fields between the atoms (without a sample's shape). Half the change in each element's spin–orbit energy is Cr −0.0210, Co +0.0741, Ni −0.0310. That splits what two elements cause together equally between them, and would add up to the first part if second order were exact.", "Orbital moments are means over a site's atoms, projected on orthogonalised (Löwdin) atomic orbitals, in second variation, and positive where parallel to the atom's spin.", "The elements' parts nearly cancel, so second variation may be far off a self-consistent result.", "The dipolar part is summed over the spin density of the run without spin–orbit coupling. It leaves out each atom's field on itself, taking an atom to be all the points that lie nearest to it. With touching spheres as the atoms, it would be −0.0164 meV per magnetic atom, in place of −0.0165.", "In its projected form, r²SCAN sees the spin density only along the direction that is being tested, so a tilt of the spins away from that direction has no exchange field.", "The finest k-mesh has 5,184 points. The directions' energies are summed on it by tetrahedra, which have no smearing but converge more slowly with the k-mesh. The density, the spin and orbital moments and the elements' shares have a Gaussian smearing of 0.1 eV. The PAW data and the cutoff, of 561 eV, are the defaults of the DFT code.", "The remaining notes are on the crystal's structure and ground state.", "The magnetic order is undecided, since the lowest states are too close to rank with confidence."]}, "run_times": {"this_property": ["r²SCAN single point (6 atoms, 648 k-points, spin-polarised): 25 s on 4 vCPUs (Intel Xeon).", "NumPy and SciPy, dipolar sum over the spin density: 2 s on 4 vCPUs (Intel Xeon).", "r²SCAN single point with force-theorem magnetic anisotropy, continued from the converged state (6 atoms, 648 k-points, 5,184-point k-mesh for the non-self-consistent bands, spin-polarised): 2.6 min on 4 vCPUs (Intel Xeon).", "Together these used 12 vCPU-minutes."]}}